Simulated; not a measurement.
{"formula": "SnWO4", "space_group": "P2_13", "property": "second-order optical susceptibility", "method": {"name": "r²SCAN perturbation theory to third order, for the electrons at low frequency with the ions held", "program": "The DFT code, with our own scripts for the figures over directions", "known_error": "In our tests on 17 crystals with gaps over 1.5 eV in r²SCAN, a main entry was typically 15% from the one measured with infrared light and at worst 3 times it, in NaNO₂, and small entries were far rougher."}, "notes": ["The response has local fields but no excitons, and keeps r²SCAN's own gap, which is about 4.0 eV on its k-mesh, though a mesh can miss the band edges.", "d is half of χ⁽²⁾, in Voigt's notation with x, y and z along a, b and c. Symmetry, and Kleinman's at low frequency, gives the entries that aren't listed, and all change sign in the inverted crystal.", "A powder's d is Kurtz and Perry's root mean square over orientations, which ignores phase matching. The largest d is a size, without its sign.", "Miller's ratio is the powder's d over the cube of the mean linear susceptibility.", "A direction in square brackets is a lattice vector's.", "The values leave out spin–orbit coupling.", "The remaining notes are on the crystal's structure and ground state.", "A real form can lie above another if it is made at high pressure or temperature. DFT can also misrank two forms, as r²SCAN puts rutile above anatase, and hcp Co above bcc.", "In a wide-gap oxide of Ti, V, Nb, Ta, Mo or W, the gap in r²SCAN is typically 0 to 15% below the measured edge of absorption, by our tests.", "With spin–orbit coupling a gap in r²SCAN is usually too narrow, so it needn't be nearer the real one than the gap without."], "values": {"powder_d_pm_per_V": 0.16, "largest_d_with_pump_and_harmonic_polarised_alike_pm_per_V": 0.22, "light_polarised_for_that_d": "along [111]", "d_pm_per_V": {"d14": 0.19}, "refractive_index": 2.003, "miller_ratio_pm_per_V": 0.006}, "structure": {"cell": {"a": 7.361}, "sites": [["Sn", "4a", 0.3374, 0.3374, 0.3374], ["W", "4a", 0.6637, 0.6637, 0.6637], ["O", "4a", 0.8017, 0.8017, 0.8017], ["O", "12b", 0.0495, 0.3648, 0.2754]], "relaxed_in": "r²SCAN", "starting_structure": "a calculated one from the Open Quantum Materials Database"}, "ground_state": {"method": "r²SCAN", "program": "dft", "energy_above_hull_meV_per_atom": 28, "magnetic_order": "none"}, "notes_on_the_results": {"notes": ["The remaining notes are on the crystal's structure and ground state.", "Another structure of this formula, a measured one (COD 9007595) in space group Pnna, lies 26 meV per atom below the crystal."]}, "run_times": {"this_property": ["r²SCAN DFPT Raman tensors and χ⁽²⁾ with their ground state (24 atoms, 3×3×3 k-mesh, further k-points of its own for the field's response): 82 s on 16 vCPUs (AMD EPYC)."]}}